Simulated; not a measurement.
{"formula": "CsNpCuPo3", "space_group": "Cmcm", "property": "orbital make-up of the electronic states", "method": {"name": "r²SCAN+rVV10, with Löwdin's projections of the states", "program": "our DFT code", "known_error": "In our tests on 61 crystals, our DFT code and VASP agreed within 0.05 eV on a centre and 1 point on a share nine times in ten, but another choice of orbitals often changes a share by 10 to 60% of itself, and typically moves a centre by 0.1 eV, or by 0.3 for an early metal's d and 0.7 for a metal's p."}, "notes": ["Our DFT code projects the states on free atoms' orbitals, made orthogonal by Löwdin's method, and our own script averages over energy, so counts and shares are approximate.", "A shell's centre is the mean energy of the middle 80% of its filled states, over all its element's atoms, and its marks are the means around their 10% and 90% points. Its count includes its share of the bonds, so a formally empty shell has one too.", "Energies are from the Fermi level, and states are counted down to −12 eV, or −17 for Cs 5p, Np 6d and Po 6p. A shell may have gaps between its marks, so its centre is a mean and needn't be a level. Weight in a distant band can pull a mark far out, and the centre too.", "In reality the 5f states of Np are much changed by spin–orbit coupling and by correlation, which are left out, so their figures are only a rough guide.", "Densities of states are of both spins, and are converged to about 5%, except beside narrow peaks and in dips. Those at the Fermi level are averaged over about 0.1 eV, so beside a steep edge they take in its tail.", "The empty d shell of Cs isn't projected on, though those of Ca, Sr and Ba are. So the other atoms' figures take in part of that weight, and can read up to about a fifth higher than they would beside one of those three.", "The rest of the states lies in shells that aren't named, such as most elements' outer s, or in no orbital, as between the atoms. Most metals' empty p shells aren't projected on, so their neighbours' counts and shares take in part of that weight.", "The d shell of Np is wide enough to take in part of the neighbours' states, so its weight in the filled states and at the Fermi level can be too high.", "These states are calculated without spin–orbit coupling, which would split Cs 5p and Po 6p.", "The remaining notes are on the crystal's structure and ground state.", "Nearly all the compounds of Po from which the hull is built are copies of like elements' compounds, so a missing competing phase is likelier than usual.", "A partly filled 5f shell has several states in r²SCAN, and a calculation can end in one that is up to 0.1 eV per atom above the lowest, with another gap and another ranking of the magnetic orders. In our tests, r²SCAN's volumes for metals with moments on uranium, plutonium or americium ran from 6% too small to 15% too large.", "The ground state's moments on neptunium are the spins alone, without the orbital moments that spin–orbit coupling brings. The real moments on neptunium, and their order, may be quite different, and in many such metals they vanish.", "DFT can miss strong correlation in the 5f bands of neptunium, so the real states at the Fermi level may be quite different.", "r²SCAN+rVV10 can give a metal moments that are too large, or that the real one lacks, and can choose the wrong order."], "values": {"filled_shells": {"Cs 5p": {"electrons_per_atom": 6.0, "centre_eV": -8.82, "lower_mark_eV": -9.0, "upper_mark_eV": -8.7}, "Np 6d": {"electrons_per_atom": 2.3, "centre_eV": -2.78, "lower_mark_eV": -10.5, "upper_mark_eV": -0.8}, "Np 5f": {"electrons_per_atom": 4.1, "centre_eV": -0.89, "lower_mark_eV": -1.5, "upper_mark_eV": -0.4}, "Cu 3d": {"electrons_per_atom": 9.8, "centre_eV": -2.1, "lower_mark_eV": -2.8, "upper_mark_eV": -0.9}, "Po 6p": {"electrons_per_atom": 4.5, "centre_eV": -1.96, "lower_mark_eV": -3.6, "upper_mark_eV": -0.5}}, "states_at_the_fermi_level_per_eV_per_atom": 0.37, "mean_states_per_eV_per_atom_in_ranges_from_the_fermi_level": {"−1.5 to 0 eV": 1.3, "−0.3 to 0 eV": 0.55, "0 to 0.3 eV": 0.36, "0 to 1.5 eV": 0.42}, "shares_at_the_fermi_level_percent": {"Po 6p": 49, "Np 5f": 32, "Cu 3d": 10, "Np 6d": 5, "the rest": 3}, "states_at_the_fermi_level_per_eV_per_atom_of_its_element": {"Np 6d": 0.11, "Np 5f": 0.72, "Cu 3d": 0.23, "Po 6p": 0.37}}, "structure": {"cell": {"a": 4.436, "b": 16.849, "c": 11.814}, "sites": [["Cs", "4c", 0, 0.2577, 0.25], ["Np", "4a", 0, 0, 0], ["Cu", "4c", 0, 0.538, 0.25], ["Po", "4c", 0, 0.9426, 0.25], ["Po", "8f", 0, 0.3727, 0.559]], "relaxed_in": "r²SCAN+rVV10", "starting_structure": "a calculated one, made by putting other elements into a structure from the Materials Project or the Crystallography Open Database, with its cell estimated from like compounds, by learned potentials and a fit to DFT's volumes"}, "ground_state": {"method": "r²SCAN+rVV10", "program": "our DFT code", "energy_above_hull_meV_per_atom": 48, "magnetic_order": "antiferromagnetic"}, "notes_on_the_results": {"notes": ["Within 1.5 eV of the Fermi level the density of states, per eV and atom and averaged over about 0.1 eV, is highest (1.76) at −1.05 eV. It stays above half of that from −2.93 to −0.33 eV, which reaches beyond those 1.5 eV. Unaveraged, it is under 0.002, as in a gap or a very light band, from about +0.99 to +1.19 eV.", "The remaining notes are on the crystal's structure and ground state.", "Two compounds that might be among its lowest competing phases, Np₅Po₃ (structure by analogy, space group P6_3/mcm, with 16 atoms in its primitive cell) and Np₂Po₃ (structure by analogy, space group I-42d, with 40 atoms in its primitive cell), went uncalculated, so the energy above the hull may be too low."]}, "run_times": {"this_property": ["Our DFT code, r²SCAN+rVV10 single point with density of states (24 atoms, 72 k-points, 360-point k-mesh for the density of states, spin-polarised): 10 min on 16 vCPUs (Intel Xeon)."]}}